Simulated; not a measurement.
{"formula": "CdAsP", "space_group": "I2_12_12_1", "property": "point defect", "of": {"defect": "Ge on P's site"}, "method": {"name": "HSE06 supercell at one k-point, with the atoms held where r²SCAN left them after a search in PBEsol, and corrected for its size", "program": "VASP 6.6.1, with our DFT code for the band gap and the permittivities, our DFT code for the step to the valence-band top, and pydefect 0.10.1 for the correction", "known_error": "Only two deep acceptors' levels were checked, which were 0.06 and 0.13 eV deeper than measured. Any check of this hybrid's levels against measurement, here or in the notes, used r²SCAN's step from the supercell's highest filled level to the valence-band top. None was repeated with the hybrid's own step, which is used here. That step is calculated in our DFT code, and is taken to be the same in VASP."}, "notes": ["Charges from +3 to −1 were calculated, in a supercell of 48 atoms whose images lie 11.2 Å apart. There, at one mean-value k-point, away from Γ, VASP relaxed 16 defect structures with PBEsol, and then, with r²SCAN, the best at each charge that the defect held. A relaxation stops, often at its first step in the second functional, once it is predicted to gain under 4 meV more in the first or 8 meV in the second, and that gain is counted. One that runs out of steps may have up to 50 meV left. The size correction (after Kumagai and Oba) uses a static permittivity of 13.0 to 17.0 by axis.", "Only the nearest neighbours are listed, so longer bonds may be left out."], "caution": "Some of these results are doubtful; see the notes after them.", "structure": {"cell": {"a": 4.594, "b": 7.627, "c": 8.175}, "sites": [["Cd", "4a", 0.1351, 0, 0.25], ["As", "4b", 0.25, 0.5579, 0], ["P", "4c", 0, 0.25, 0.6711]], "relaxed_in": "r²SCAN", "starting_structure": "a calculated one from the Materials Project"}, "values": {"host_band_gap_eV": 1.15, "stable_charges": [1, 0, -1], "transition_levels": [{"charges": "+1/0", "above_valence_band_eV": 0.26, "below_conduction_band_eV": 0.89}, {"charges": "0/-1", "above_valence_band_eV": 0.31, "below_conduction_band_eV": 0.84}]}, "ground_state": {"method": "r²SCAN", "program": "our DFT code", "energy_above_hull_meV_per_atom": 30, "magnetic_order": "none"}, "notes_on_the_results": {"notes": ["VASP then ran HSE06 on five of the defect's structures and on the perfect cell, with the atoms held. Those are the states that were stable in r²SCAN or might become so, and the hybrid hasn't tested any other charge. The valence-band top is the perfect cell's highest level, moved by HSE06's own step from its k-point to the true top, and the gap of 1.1 eV is HSE06's by our DFT code. The step from the perfect cell's highest filled level to the valence-band top is 0.31 eV, by two HSE06 runs in our DFT code on r²SCAN's structures: the perfect supercell at its one k-point, and the crystal's own cell on a k-mesh. Having only one k-point shifts that level, usually downwards through the exact exchange, and counting the step from it cancels that error.", "As the Fermi level rises through the gap, the defect's charge goes from +1 to 0, then −1. (+1/0) lies 0.26 eV above the valence-band top and 0.89 eV below the conduction-band bottom. (0/−1) lies 0.31 eV above the valence-band top and 0.84 eV below the conduction-band bottom.", "At a charge of −1, it has 2 As at 2.46 Å and 2 Cd at 2.58 Å, where P had 2 As at 2.33 Å and 2 Cd at 2.62 Å. At a charge of 0, with one unpaired electron and 35% of the atoms' spin on one Ge, it has 2 As at 2.45 to 2.50 Å and 2 Cd at 2.65 to 2.72 Å, where P had 2 As at 2.33 Å and 2 Cd at 2.62 Å. At a charge of +1, it has 2 As at 2.41 Å and 1 Cd at 2.61 Å, where P had 2 As at 2.33 Å and 2 Cd at 2.62 Å (of which 1 Cd is now 3.53 Å away), and lies 0.6 Å off the site.", "The charge 0 is stable by only 0.02 eV, which is within this method's error, so it may not be stable at all.", "The remaining notes are on the crystal's structure and ground state.", "At its size, the gap in r²SCAN is typically 20 to 40% too narrow, by our tests, and can be under half the real one."]}, "run_times": {"this_property": ["Our DFT code, r²SCAN single point (6 atoms, 75 k-points): 4 s on 4 vCPUs (AMD EPYC 9R45).", "Our DFT code, HSE06 single point with band energies (6 atoms, 144 k-points, bands at 2 k-points): 67 s on 16 vCPUs (Intel Xeon).", "Our DFT code, r²SCAN single point with band energies (6 atoms, 144 k-points, bands at 4 k-points): 5 s on 4 vCPUs (AMD EPYC).", "Our DFT code, r²SCAN DFPT Γ-point phonons, permittivity and Born charges with their ground state (6 atoms, 160 k-points, 640-point k-mesh for the density and further k-points of its own for the field's response): 50 s on 16 vCPUs (AMD EPYC).", "pydefect, finite-size charge corrections, 22 runs: 2 to 3 s each on 4 vCPUs (AMD EPYC), summing to 54 s.", "Our DFT code, HSE06 single point of the perfect supercell for the step to the valence-band top (48 atoms, 1 k-point): 48 s on 16 vCPUs (Intel Xeon).", "Our DFT code, HSE06 single point with band edges for the step to the valence-band top (6 atoms, 150 k-points): 54 s on 16 vCPUs (Intel Xeon).", "Its runs, timed or not, include those on the perfect crystal, and the semilocal search for the defect's structures."]}}